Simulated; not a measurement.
{"formula": "Zr8Ag", "space_group": "I4/mmm", "property": "plasma frequency and Fermi velocity", "method": {"name": "r²SCAN", "program": "The DFT code and BoltzTraP2 26.3.1", "known_error": "In our tests on 28 metals, its plasma frequencies missed the measured ones by 13% in the median and were mostly too high, most of all in the magnets Fe and FeSn, at 1.7 and 2.6 times the measured."}, "notes": ["BoltzTraP2 interpolated the bands from 1851 irreducible k-points. The sums over the Fermi surface are at 300 K, without spin–orbit coupling. The plasma frequency is Drude's, unscreened. All electrons are taken to have one mean free path λ, which isn't calculated. Correlations that make electrons heavier are left out."], "caution": "The crystal's structure or ground state is in some doubt; see the notes after the results.", "values": {"plasma_frequency_eV": 4.2, "rms_fermi_velocity_1e5_m_per_s": 3.09, "resistivity_times_mean_free_path_1e-16_ohm_m2": 9.24, "lowest_plasma_frequency_eV": 3.0, "highest_plasma_frequency_eV": 5.91, "resistivity_times_mean_free_path_along_best_axis_1e-16_ohm_m2": 4.79, "resistivity_times_mean_free_path_along_worst_axis_1e-16_ohm_m2": 17.2}, "structure": {"cell": {"a": 11.021, "c": 3.311}, "sites": [["Zr", "8h", 0.3359, 0.3359, 0], ["Zr", "8i", 0.3337, 0, 0], ["Ag", "2a", 0, 0, 0]], "relaxed_in": "r²SCAN", "starting_structure": "a calculated one from the Alexandria database"}, "ground_state": {"method": "r²SCAN", "program": "dft", "energy_above_hull_meV_per_atom": 114, "magnetic_order": "none"}, "notes_on_the_results": {"notes": ["The plasma frequency is 3.00 eV in the ab plane and 5.91 along c, with a root mean square of 4.20. On their own k-mesh, these sums have 1.58 states per eV and atom at the Fermi level.", "The resistivity times λ is 17.2 × 10⁻¹⁶ Ω m² in the ab plane and 4.79 along c, with a harmonic mean of 9.24.", "The remaining notes are on the crystal's structure and ground state.", "In the search of magnetic orders, one start lost its moments as it relaxed, and ended about 14 meV per atom below the ground state that is given, in another structure. So the crystal has a lower form."]}, "run_times": {"this_property": ["r²SCAN single point with band energies (9 atoms, 375 k-points, bands at 48 k-points): 16 s on 4 vCPUs (AMD EPYC).", "r²SCAN single point with band energies, 9 runs (9 atoms, 375 k-points): from 10 s (bands at 110 k-points) to 23 s (bands at 925 k-points) on 16 vCPUs (AMD EPYC), summing to 2.3 min.", "BoltzTraP2, band interpolation and Boltzmann transport, 5 runs (9 atoms, 11 bands): from 5 s (48 irreducible k-points) to 35 s (1,851 irreducible k-points) on 4 vCPUs (Intel Xeon), summing to 60 s.", "Together these used 42 vCPU-minutes."]}}